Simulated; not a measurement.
{"formula": "ErCrTeO6", "space_group": "P-31c", "property": "altermagnetism and spin splitting", "method": {"name": "r²SCAN+U (U = 1 eV on Cr)", "program": "our DFT code", "known_error": "Its classing of a given order agreed with a second analysis for all 137 antiferromagnets in our tests, so it is as sure as the calculated order and structure."}, "notes": ["These values belong to the calculated collinear order, which may well not be the real one, and another order would have others.", "The class leaves out the moments of the 4f electrons that are held in the core, and so holds only while those have no order of their own.", "The values leave out spin–orbit coupling.", "The remaining notes are on the crystal's structure and ground state.", "Er is calculated as trivalent, with its 4f electrons held in the core, so their moment and levels are left out. Its PAW file is pslibrary's, regenerated with an added f projector that was set by agreement with VASP.", "In our tests on oxides, the gap in r²SCAN with a U missed measured ones by 0.5 eV on average, and was about as often too wide as too narrow.", "The ground state's values with spin–orbit coupling are our DFT code's without it, plus the changes that VASP finds in r²SCAN+U, since our DFT code can't add it with our PAW files that hold 4f electrons in the core.", "r²SCAN+U can choose the wrong magnetic order, or give one to a crystal that really has none."], "caution": "The crystal's structure or ground state is in some doubt; see the notes after the results.", "values": {"is_altermagnet_without_4f_moments": false, "largest_spin_moment_within_a_sphere_without_4f_moments_μB": 2.43}, "structure": {"cell": {"a": 5.108, "c": 9.597}, "sites": [["Er", "2b", 0, 0, 0], ["Cr", "2c", "1/3", "2/3", 0.25], ["Te", "2d", "2/3", "1/3", 0.25], ["O", "12i", 0.009, 0.3633, 0.639]], "relaxed_in": "r²SCAN+U (U = 1 eV on Cr)", "starting_structure": "a calculated one from the Materials Project"}, "ground_state": {"method": "r²SCAN+U", "program": "our DFT code", "energy_above_hull_meV_per_atom": 0, "magnetic_order_without_4f_moments": "antiferromagnetic"}, "notes_on_the_results": {"notes": ["In the calculated order, spins are opposed in 2/3 of the Cr–Cr pairs at 5.11 Å and in 1/3 at 5.63 Å. The real crystal's pattern can be another.", "It isn't an altermagnet, since a translation takes one spin's atoms to the other's, which makes the two spins' bands the same at every k-point. None of the orders that were searched is one.", "The remaining notes are on the crystal's structure and ground state.", "Learned potentials relaxed some other structures of this formula and put them higher, and DFT didn't calculate them, so one may still be lower."]}}